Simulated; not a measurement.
{"formula": "C8H6FKO3", "space_group": "P2_1/c", "property": "band gap", "method": {"name": "HSE06, without phonons or spin–orbit coupling, but for the values that name the coupling", "program": "dft", "known_error": "In our tests on crystals other than halides to which it gave 4 to 6 eV, HSE06 missed 14 measured band gaps by 0.4 eV on average, nearly always too narrow, and 28 edges of absorption by as much, either way."}, "notes": ["Coordinates of k are in the reciprocal axes of the conventional cell."], "structure": {"cell": {"a": 17.627, "b": 6.784, "c": 6.664, "beta": 92.54}, "sites": [["K", "4e", 0.0643, 0.0147, 0.2422], ["H", "4e", 0.1973, 0.7382, 0.1444], ["H", "4e", 0.2337, 0.5312, 0.2802], ["H", "4e", 0.2491, 0.1839, 0.1575], ["H", "4e", 0.3262, 0.6894, 0.1466], ["H", "4e", 0.3802, 0.1796, 0.0261], ["H", "4e", 0.4544, 0.6957, 0.0107], ["C", "4e", 0.1132, 0.5271, 0.2276], ["C", "4e", 0.1925, 0.5784, 0.1612], ["C", "4e", 0.2796, 0.0008, 0.4114], ["C", "4e", 0.2946, 0.1027, 0.2352], ["C", "4e", 0.3367, 0.6078, 0.0114], ["C", "4e", 0.3672, 0.101, 0.1619], ["C", "4e", 0.4092, 0.6112, 0.937], ["C", "4e", 0.4233, -0.0052, 0.2662], ["O", "4e", 0.0768, 0.1081, 0.6387], ["O", "4e", 0.091, 0.6281, 0.3725], ["O", "4e", 0.2074, 0.0173, 0.4768], ["F", "4e", 0.4943, -0.0086, 0.1972]], "relaxed_in": "r²SCAN+rVV10", "starting_structure": "a measured one from the Crystallography Open Database"}, "values": {"band_gap_eV": 4.62, "gap_type": "direct", "valence_top_at": "zone-boundary point k = (0.5, 0, 0)", "conduction_bottom_at": "zone-boundary point k = (0.5, 0, 0)", "least_direct_gap_eV": 4.62, "band_gap_with_spin_orbit_eV": 4.62}, "ground_state": {"method": "r²SCAN+rVV10", "program": "dft", "energy_above_hull_meV_per_atom": 255, "band_gap_eV": 3.75, "magnetic_order": "none"}, "notes_on_the_results": {"notes": ["Spin–orbit coupling doesn't change the gap in r²SCAN on this structure, and so is taken not to change HSE06's.", "The remaining notes are on the crystal's structure and ground state.", "Its volume ends 5% smaller than in the measured structure from which it began. The calculation leaves out thermal and zero-point expansion."]}, "run_times": {"this_property": ["HSE06 single point with band energies (76 atoms, 9 k-points, bands at 8 k-points): 29 s on 32 vCPUs (AMD EPYC).", "r²SCAN single point, 2 runs (76 atoms): 9 s (12 k-points) and 18 s (60 k-points) on 16 vCPUs (AMD EPYC).", "r²SCAN single point with band energies, 2 runs (76 atoms, 12 k-points): 14 s (bands at 13 k-points) and 27 s (bands at 56 k-points) on 16 vCPUs (AMD EPYC).", "r²SCAN+SOC single point with band energies (76 atoms, 12 k-points, with a search for the band edges over many further k-points): 31 s on 16 vCPUs (AMD EPYC).", "Together these used 42 vCPU-minutes.", "Of these, the runs added for a study of the band edges with spin–orbit coupling (methods run: r²SCAN, r²SCAN+SOC) used 26 vCPU-minutes.", "A calculation may also rest on runs that weren't added for it."]}}